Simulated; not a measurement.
{"material": "amorphous Nb₀.₉Si₀.₁O₂.₄₅ on 4H-SiC", "family": "amorphous insulators on GaN and silicon carbide", "design": {"channel": "4H-SiC", "host": "Nb", "guest": "Si", "share": 0.1, "nitrogen": 0}, "what": "one periodic stack of amorphous Nb₀.₉Si₀.₁O₂.₄₅ and 4H-SiC(0001), with two interfaces", "formula": "Nb24C120H24O78Si123", "method": "Quenched from the melt with the learned potential PET-MAD, and partly relaxed in r²SCAN with the channel's inner planes held. The barriers use this stack's line-up, HSE06 edges for the channel, and dielectric-dependent PBE0 edges for the vibrating glass. The channel is two mirrored halves, whose backs are capped with hydrogen and face each other across a gap.", "check_against_measurements": {"summary": "Barriers for holes were compared with 18 photoemission values from three groups, mostly of simple oxides on GaN. A change of insulator within one group's values was 0.63 eV off, against 1.03 eV for predicting no change, but among the metal oxides alone it was hardly better than predicting no change. Barriers for electrons failed the same check (1.6 eV off, no better than no change), and oxynitrides, the interface's own dipole and the other properties are unchecked.", "properties": {"barrier for holes": {"bar": "missed, with an error in a change of 0.63 eV, where 0.5 was allowed and predicting no change gives 1.03", "least_change_taken_as_resolved": "0.65 eV"}}, "failed": {"barrier for electrons": "an error in a change of 1.63 eV, against a bar of 0.50 and 1.60 for predicting no change"}}, "known_limit": "Against 12 measured cases on GaN and SiC, ten of this method's conduction edges were within about 0.8 eV, as often high as low. MgO's was about 3 eV too low, and that of an oxide of Al and Ti 1.5 eV too high. So a change in the barrier for electrons between insulators was no better than predicting none.", "caveats": ["By our own rule, a cell is partly crystallised if its cations' strongest Bragg peak is over half a perfect crystal's. Glassy ones have 0.15 to 0.4 of it, and some lie between.", "The hybrid's gaps of these glasses can miss those of real films by about 2 eV either way. Silica's is 9.9 eV against a measured 8.9 (Afanas'ev and Stesmans, 2000), and MgO's barriers on GaN are 2.3 eV for holes and 0.1 for electrons, against a measured 1.2 and 2.8 (Supardan and colleagues, 2019)."], "quench_ps": 13.8, "partly_crystallised": false, "strongest_bragg_peak_of_the_cations": 0.324, "barriers_ev": {"electrons": -0.858, "holes": 2.941}, "r2scan_gap_at_one_k_point_ev": 1.135, "largest_force_left_ev_angstrom": 0.201, "structure_from_learned_potential": {"lattice_angstrom": [[9.228, 5.328, 0.0], [-9.228, 5.328, 0.0], [0.0, 0.0, 49.718]], "sites_fractional": [["Si", 0.9973, 0.5031, 0.5517], ["Si", 0.1683, 0.8431, 0.5538], ["Si", 0.0011, 0.0026, 0.5522], ["Si", 0.166, 0.3362, 0.5498], ["Si", 0.3303, 0.6617, 0.553], ["Si", 0.3346, 0.1676, 0.5496], ["Si", 0.4953, 0.4975, 0.5518], ["Si", 0.6713, 0.8323, 0.5529], ["Si", 0.4998, 0.0051, 0.5504], ["Si", 0.6676, 0.3357, 0.5504], ["Si", 0.8354, 0.6678, 0.5502], ["Si", 0.8322, 0.1677, 0.5503], ["C", 0.167, 0.6709, 0.5407], ["C", 0.3336, 0.001, 0.5377], ["C", 0.1659, 0.1677, 0.5384], ["C", 0.3332, 0.5009, 0.5376], ["C", 0.5008, 0.8334, 0.5411], ["C", 0.5011, 0.3353, 0.5385], ["C", 0.665, 0.6647, 0.5392], ["C", 0.834, 0.0012, 0.5393], ["C", 0.6677, 0.1691, 0.5376], ["C", 0.833, 0.5013, 0.5377], ["C", 0.0004, 0.8367, 0.5388], ["C", 0.9979, 0.3356, 0.5388], ["Si", 0.1668, 0.6679, 0.5017], ["Si", 0.3329, 0.9995, 0.5004], ["Si", 0.1661, 0.1664, 0.5005], ["Si", 0.3336, 0.5005, 0.5004], ["Si", 0.5, 0.8328, 0.5016], ["Si", 0.5003, 0.334, 0.5005], ["Si", 0.666, 0.6662, 0.501], ["Si", 0.8334, 0.9998, 0.5009], ["Si", 0.6668, 0.1672, 0.5002], ["Si", 0.8334, 0.5003, 0.5003], ["Si", 0.0005, 0.8342, 0.5009], ["Si", 0.9994, 0.334, 0.5006], ["C", 0.1667, 0.5, 0.488], ["C", 0.3333, 0.8333, 0.488], ["C", 0.1667, 1.0, 0.488], ["C", 0.3333, 0.3333, 0.488], ["C", 0.5, 0.6667, 0.488], ["C", 0.5, 0.1667, 0.488], ["C", 0.6667, 0.5, 0.488], ["C", 0.8333, 0.8333, 0.488], ["C", 0.6667, 1.0, 0.488], ["C", 0.8333, 0.3333, 0.488], ["C", 0.0, 0.6667, 0.488], ["C", 0.0, 0.1667, 0.488], ["Si", 0.1667, 0.5, 0.4499], ["Si", 0.3333, 0.8333, 0.4499], ["Si", 0.1667, 1.0, 0.4499], ["Si", 0.3333, 0.3333, 0.4499], ["Si", 0.5, 0.6667, 0.4499], ["Si", 0.5, 0.1667, 0.4499], ["Si", 0.6667, 0.5, 0.4499], ["Si", 0.8333, 0.8333, 0.4499], ["Si", 0.6667, 1.0, 0.4499], ["Si", 0.8333, 0.3333, 0.4499], ["Si", 0.0, 0.6667, 0.4499], ["Si", 0.0, 0.1667, 0.4499], ["C", 0.1667, 0.6667, 0.4372], ["C", 0.3333, 0.0, 0.4372], ["C", 0.1667, 0.1667, 0.4372], ["C", 0.3333, 0.5, 0.4372], ["C", 0.5, 0.8333, 0.4372], ["C", 0.5, 0.3333, 0.4372], ["C", 0.6667, 0.6667, 0.4372], ["C", 0.8333, 0.0, 0.4372], ["C", 0.6667, 0.1667, 0.4372], ["C", 0.8333, 0.5, 0.4372], ["C", 0.0, 0.8333, 0.4372], ["C", 0.0, 0.3333, 0.4372], ["Si", 0.1667, 0.6667, 0.3993], ["Si", 0.3333, 0.0, 0.3993], ["Si", 0.1667, 0.1667, 0.3993], ["Si", 0.3333, 0.5, 0.3993], ["Si", 0.5, 0.8333, 0.3993], ["Si", 0.5, 0.3333, 0.3993], ["Si", 0.6667, 0.6667, 0.3993], ["Si", 0.8333, 0.0, 0.3993], ["Si", 0.6667, 0.1667, 0.3993], ["Si", 0.8333, 0.5, 0.3993], ["Si", 0.0, 0.8333, 0.3993], ["Si", 0.0, 0.3333, 0.3993], ["C", 1.0, 0.5, 0.3867], ["C", 0.1667, 0.8333, 0.3867], ["C", 0.0, 0.0, 0.3867], ["C", 0.1667, 0.3333, 0.3867], ["C", 0.3333, 0.6667, 0.3867], ["C", 0.3333, 0.1667, 0.3867], ["C", 0.5, 0.5, 0.3867], ["C", 0.6667, 0.8333, 0.3867], ["C", 0.5, 1.0, 0.3867], ["C", 0.6667, 0.3333, 0.3867], ["C", 0.8333, 0.6667, 0.3867], ["C", 0.8333, 0.1667, 0.3867], ["Si", 1.0, 0.5, 0.3486], ["Si", 0.1667, 0.8333, 0.3486], ["Si", 0.0, 0.0, 0.3486], ["Si", 0.1667, 0.3333, 0.3486], ["Si", 0.3333, 0.6667, 0.3486], ["Si", 0.3333, 0.1667, 0.3486], ["Si", 0.5, 0.5, 0.3486], ["Si", 0.6667, 0.8333, 0.3486], ["Si", 0.5, 1.0, 0.3486], ["Si", 0.6667, 0.3333, 0.3486], ["Si", 0.8333, 0.6667, 0.3486], ["Si", 0.8333, 0.1667, 0.3486], ["C", 0.1667, 0.6667, 0.3359], ["C", 0.3333, 0.0, 0.3359], ["C", 0.1667, 0.1667, 0.3359], ["C", 0.3333, 0.5, 0.3359], ["C", 0.5, 0.8333, 0.3359], ["C", 0.5, 0.3333, 0.3359], ["C", 0.6667, 0.6667, 0.3359], ["C", 0.8333, 0.0, 0.3359], ["C", 0.6667, 0.1667, 0.3359], ["C", 0.8333, 0.5, 0.3359], ["C", 0.0, 0.8333, 0.3359], ["C", 0.0, 0.3333, 0.3359], ["H", 0.1667, 0.6667, 0.3144], ["H", 0.3333, 0.0, 0.3144], ["H", 0.1667, 0.1667, 0.3144], ["H", 0.3333, 0.5, 0.3144], ["H", 0.5, 0.8333, 0.3144], ["H", 0.5, 0.3333, 0.3144], ["H", 0.6667, 0.6667, 0.3144], ["H", 0.8333, 0.0, 0.3144], ["H", 0.6667, 0.1667, 0.3144], ["H", 0.8333, 0.5, 0.3144], ["H", 0.0, 0.8333, 0.3144], ["H", 0.0, 0.3333, 0.3144], ["Si", 0.9944, 0.5053, 0.9984], ["Si", 0.1747, 0.8397, 0.9981], ["Si", 0.0017, 0.0039, 0.0002], ["Si", 0.1688, 0.3337, 0.9997], ["Si", 0.3283, 0.6594, 0.9985], ["Si", 0.3306, 0.1657, 0.9996], ["Si", 0.501, 0.4979, 0.0017], ["Si", 0.6634, 0.8286, 0.9999], ["Si", 0.5025, 0.0029, 0.9997], ["Si", 0.6696, 0.3369, 0.9999], ["Si", 0.832, 0.6729, 0.0017], ["Si", 0.8327, 0.1659, 0.0001], ["C", 0.1656, 0.6677, 0.011], ["C", 0.3364, 0.0028, 0.0126], ["C", 0.1672, 0.1686, 0.0132], ["C", 0.3334, 0.499, 0.0129], ["C", 0.4965, 0.8311, 0.0111], ["C", 0.4997, 0.3301, 0.0125], ["C", 0.6643, 0.6668, 0.0144], ["C", 0.8312, 0.9976, 0.0123], ["C", 0.6679, 0.1688, 0.0127], ["C", 0.8321, 0.5038, 0.0132], ["C", 0.0052, 0.8373, 0.0118], ["C", 0.0007, 0.3374, 0.011], ["Si", 0.1664, 0.6669, 0.0498], ["Si", 0.3338, 0.0005, 0.0504], ["Si", 0.167, 0.1672, 0.0507], ["Si", 0.3331, 0.5, 0.0507], ["Si", 0.4989, 0.8325, 0.05], ["Si", 0.4999, 0.3323, 0.0506], ["Si", 0.6662, 0.6669, 0.0514], ["Si", 0.8328, 0.9993, 0.0504], ["Si", 0.6666, 0.1671, 0.0505], ["Si", 0.8332, 0.5004, 0.0508], ["Si", 0.0017, 0.8343, 0.0502], ["Si", 0.0003, 0.3345, 0.0499], ["C", 0.1667, 0.5, 0.0632], ["C", 0.3333, 0.8333, 0.0632], ["C", 0.1667, 1.0, 0.0632], ["C", 0.3333, 0.3333, 0.0632], ["C", 0.5, 0.6667, 0.0632], ["C", 0.5, 0.1667, 0.0632], ["C", 0.6667, 0.5, 0.0632], ["C", 0.8333, 0.8333, 0.0632], ["C", 0.6667, 1.0, 0.0632], ["C", 0.8333, 0.3333, 0.0632], ["C", 0.0, 0.6667, 0.0632], ["C", 0.0, 0.1667, 0.0632], ["Si", 0.1667, 0.5, 0.1013], ["Si", 0.3333, 0.8333, 0.1013], ["Si", 0.1667, 1.0, 0.1013], ["Si", 0.3333, 0.3333, 0.1013], ["Si", 0.5, 0.6667, 0.1013], ["Si", 0.5, 0.1667, 0.1013], ["Si", 0.6667, 0.5, 0.1013], ["Si", 0.8333, 0.8333, 0.1013], ["Si", 0.6667, 1.0, 0.1013], ["Si", 0.8333, 0.3333, 0.1013], ["Si", 0.0, 0.6667, 0.1013], ["Si", 0.0, 0.1667, 0.1013], ["C", 0.1667, 0.6667, 0.114], ["C", 0.3333, 0.0, 0.114], ["C", 0.1667, 0.1667, 0.114], ["C", 0.3333, 0.5, 0.114], ["C", 0.5, 0.8333, 0.114], ["C", 0.5, 0.3333, 0.114], ["C", 0.6667, 0.6667, 0.114], ["C", 0.8333, 0.0, 0.114], ["C", 0.6667, 0.1667, 0.114], ["C", 0.8333, 0.5, 0.114], ["C", 0.0, 0.8333, 0.114], ["C", 0.0, 0.3333, 0.114], ["Si", 0.1667, 0.6667, 0.1519], ["Si", 0.3333, 0.0, 0.1519], ["Si", 0.1667, 0.1667, 0.1519], ["Si", 0.3333, 0.5, 0.1519], ["Si", 0.5, 0.8333, 0.1519], ["Si", 0.5, 0.3333, 0.1519], ["Si", 0.6667, 0.6667, 0.1519], ["Si", 0.8333, 0.0, 0.1519], ["Si", 0.6667, 0.1667, 0.1519], ["Si", 0.8333, 0.5, 0.1519], ["Si", 0.0, 0.8333, 0.1519], ["Si", 0.0, 0.3333, 0.1519], ["C", 1.0, 0.5, 0.1645], ["C", 0.1667, 0.8333, 0.1645], ["C", 0.0, 0.0, 0.1645], ["C", 0.1667, 0.3333, 0.1645], ["C", 0.3333, 0.6667, 0.1645], ["C", 0.3333, 0.1667, 0.1645], ["C", 0.5, 0.5, 0.1645], ["C", 0.6667, 0.8333, 0.1645], ["C", 0.5, 1.0, 0.1645], ["C", 0.6667, 0.3333, 0.1645], ["C", 0.8333, 0.6667, 0.1645], ["C", 0.8333, 0.1667, 0.1645], ["Si", 1.0, 0.5, 0.2026], ["Si", 0.1667, 0.8333, 0.2026], ["Si", 0.0, 0.0, 0.2026], ["Si", 0.1667, 0.3333, 0.2026], ["Si", 0.3333, 0.6667, 0.2026], ["Si", 0.3333, 0.1667, 0.2026], ["Si", 0.5, 0.5, 0.2026], ["Si", 0.6667, 0.8333, 0.2026], ["Si", 0.5, 1.0, 0.2026], ["Si", 0.6667, 0.3333, 0.2026], ["Si", 0.8333, 0.6667, 0.2026], ["Si", 0.8333, 0.1667, 0.2026], ["C", 0.1667, 0.6667, 0.2153], ["C", 0.3333, 0.0, 0.2153], ["C", 0.1667, 0.1667, 0.2153], ["C", 0.3333, 0.5, 0.2153], ["C", 0.5, 0.8333, 0.2153], ["C", 0.5, 0.3333, 0.2153], ["C", 0.6667, 0.6667, 0.2153], ["C", 0.8333, 0.0, 0.2153], ["C", 0.6667, 0.1667, 0.2153], ["C", 0.8333, 0.5, 0.2153], ["C", 0.0, 0.8333, 0.2153], ["C", 0.0, 0.3333, 0.2153], ["H", 0.1667, 0.6667, 0.2368], ["H", 0.3333, 0.0, 0.2368], ["H", 0.1667, 0.1667, 0.2368], ["H", 0.3333, 0.5, 0.2368], ["H", 0.5, 0.8333, 0.2368], ["H", 0.5, 0.3333, 0.2368], ["H", 0.6667, 0.6667, 0.2368], ["H", 0.8333, 0.0, 0.2368], ["H", 0.6667, 0.1667, 0.2368], ["H", 0.8333, 0.5, 0.2368], ["H", 0.0, 0.8333, 0.2368], ["H", 0.0, 0.3333, 0.2368], ["O", 0.0582, 0.3381, 0.6859], ["O", 0.208, 0.8642, 0.9657], ["Si", 0.8241, 0.457, 0.946], ["O", 0.7339, 0.4531, 0.7375], ["Nb", 0.5138, 0.8206, 0.6469], ["Nb", 0.5218, 0.9596, 0.7153], ["O", 0.6501, 0.8008, 0.9668], ["Nb", 0.9799, 0.8647, 0.7168], ["O", 0.0087, 0.9615, 0.9174], ["O", 0.3212, 0.91, 0.7092], ["O", 0.2619, 0.3489, 0.7306], ["Nb", 0.3137, 0.4693, 0.6077], ["O", 0.316, 0.1559, 0.9664], ["O", 0.9273, 0.7656, 0.8703], ["O", 0.1825, 0.2927, 0.9195], ["O", 0.1677, 0.3481, 0.5823], ["O", 0.9323, 0.8449, 0.8203], ["O", 0.7229, 0.2136, 0.7734], ["O", 0.4617, 0.6445, 0.6302], ["O", 0.6765, 0.3364, 0.5836], ["Nb", 0.1843, 0.5279, 0.6709], ["O", 0.5101, 0.4951, 0.9691], ["O", 0.7274, 0.856, 0.6401], ["O", 0.0158, 0.6416, 0.6329], ["O", 0.0257, 0.0742, 0.7118], ["O", 0.0129, 0.7044, 0.7238], ["O", 0.5746, 0.9156, 0.683], ["O", 0.9418, 0.2341, 0.7468], ["O", 0.2212, 0.8063, 0.761], ["Nb", 0.2669, 0.4899, 0.9357], ["O", 0.7547, 0.6158, 0.6281], ["O", 0.1655, 0.7312, 0.8685], ["Nb", 0.6737, 0.1638, 0.6055], ["O", 0.2729, 0.0825, 0.9195], ["O", 0.8148, 0.6848, 0.9696], ["O", 0.9735, 0.5016, 0.5844], ["O", 0.5611, 0.1583, 0.7229], ["O", 0.7701, 0.3355, 0.6285], ["Nb", 0.8533, 0.5222, 0.6113], ["O", 0.8415, 0.6636, 0.5832], ["O", 0.8362, 0.3457, 0.9254], ["O", 0.1748, 0.879, 0.5854], ["O", 0.0455, 0.9145, 0.7545], ["O", 0.7708, 0.5548, 0.9285], ["O", 0.181, 0.3294, 0.9666], ["O", 0.8175, 0.1645, 0.5843], ["O", 0.2448, 0.2515, 0.622], ["O", 0.5423, 0.5405, 0.7161], ["O", 0.8243, 0.1566, 0.9678], ["O", 0.3201, 0.8426, 0.9142], ["Nb", 0.0733, 0.2613, 0.7192], ["O", 0.9678, 0.5984, 0.8243], ["O", 0.0391, 0.6981, 0.915], ["Nb", 0.1951, 0.7244, 0.7264], ["O", 0.126, 0.0648, 0.7922], ["O", 0.4698, 0.4827, 0.5848], ["Nb", 0.7171, 0.1443, 0.9353], ["O", 0.0573, 0.8669, 0.6804], ["Nb", 0.9112, 0.7704, 0.9065], ["Nb", 0.0535, 0.7614, 0.8397], ["O", 0.0054, 0.007, 0.5856], ["Nb", 0.1514, 0.131, 0.9395], ["O", 0.7817, 0.7292, 0.773], ["Nb", 0.39, 0.5644, 0.7282], ["Nb", 0.1392, 0.8167, 0.6523], ["O", 0.3231, 0.6293, 0.5853], ["O", 0.3072, 0.6235, 0.9658], ["Nb", 0.9228, 0.9162, 0.7879], ["O", 0.3648, 0.5937, 0.6846], ["O", 0.13, 0.6638, 0.6818], ["Nb", 0.2311, 0.9716, 0.7803], ["O", 0.602, 0.0103, 0.63], ["O", 0.1756, 0.5348, 0.7266], ["O", 0.7917, 0.7647, 0.7204], ["O", 0.5361, 0.1206, 0.9216], ["O", 0.3324, 0.1647, 0.5822], ["O", 0.8298, 0.0304, 0.7845], ["O", 0.2138, 0.8906, 0.8146], ["Si", 0.792, 0.1172, 0.7619], ["O", 0.4207, 0.7666, 0.7301], ["O", 0.6886, 0.3506, 0.9668], ["Nb", 0.6531, 0.5751, 0.75], ["O", 0.6829, 0.0053, 0.7395], ["Nb", 0.1911, 0.0648, 0.6092], ["Si", 0.1792, 0.7059, 0.9003], ["O", 0.4521, 0.5653, 0.9253], ["Nb", 0.3604, 0.9937, 0.9382], ["O", 0.5505, 0.4021, 0.7711], ["O", 0.4824, 0.6008, 0.7607], ["O", 0.5152, 0.0397, 0.5829], ["O", 0.7582, 0.045, 0.9141], ["O", 0.1801, 0.4751, 0.6354], ["O", 0.3258, 0.7912, 0.6482], ["Nb", 0.8139, 0.8048, 0.6145], ["O", 0.0145, 0.0259, 0.9678], ["O", 0.5126, 0.0142, 0.9666], ["O", 0.97, 0.518, 0.9657], ["O", 0.0102, 0.8874, 0.6287], ["Nb", 0.6073, 0.2733, 0.7545], ["O", 0.699, 0.828, 0.5854], ["O", 0.2729, 0.0014, 0.6372], ["Nb", 0.65, 0.6499, 0.9458], ["O", 0.7235, 0.7488, 0.9133], ["O", 0.1903, 0.5643, 0.9097], ["O", 0.4117, 0.1154, 0.7705]]}, "structure_after_r2scan": {"lattice_angstrom": [[9.228, 5.328, 0.0], [-9.228, 5.328, 0.0], [0.0, 0.0, 49.718]], "sites_fractional": [["Si", 0.9979, 0.5025, 0.5513], ["Si", 0.1687, 0.8419, 0.5536], ["Si", 0.0004, 0.001, 0.5519], ["Si", 0.1655, 0.3349, 0.5495], ["Si", 0.3304, 0.6617, 0.5525], ["Si", 0.3347, 0.1666, 0.5495], ["Si", 0.4957, 0.4968, 0.5514], ["Si", 0.6718, 0.8317, 0.5527], ["Si", 0.5002, 0.0049, 0.5505], ["Si", 0.668, 0.3358, 0.5502], ["Si", 0.8357, 0.6671, 0.5499], ["Si", 0.8325, 0.1669, 0.5501], ["C", 0.1673, 0.6703, 0.5405], ["C", 0.3341, 0.0004, 0.5378], ["C", 0.1659, 0.167, 0.5385], ["C", 0.3331, 0.5003, 0.5377], ["C", 0.5011, 0.8331, 0.5413], ["C", 0.5011, 0.3345, 0.5385], ["C", 0.6651, 0.664, 0.5391], ["C", 0.8339, 0.0006, 0.5391], ["C", 0.6679, 0.1687, 0.5377], ["C", 0.8333, 0.5008, 0.5376], ["C", 0.0006, 0.8357, 0.5387], ["C", 0.9982, 0.3348, 0.5386], ["Si", 0.1669, 0.6678, 0.5015], ["Si", 0.333, 0.9994, 0.5004], ["Si", 0.1661, 0.1662, 0.5005], ["Si", 0.3336, 0.5003, 0.5003], ["Si", 0.5, 0.8329, 0.5015], ["Si", 0.5004, 0.3338, 0.5004], ["Si", 0.6659, 0.6659, 0.5008], ["Si", 0.8334, 0.9997, 0.5008], ["Si", 0.6668, 0.1672, 0.5001], ["Si", 0.8333, 0.5, 0.5001], ["Si", 0.0006, 0.834, 0.5008], ["Si", 0.9994, 0.3337, 0.5004], ["C", 0.1667, 0.5, 0.488], ["C", 0.3333, 0.8333, 0.488], ["C", 0.1667, 1.0, 0.488], ["C", 0.3333, 0.3333, 0.488], ["C", 0.5, 0.6667, 0.488], ["C", 0.5, 0.1667, 0.488], ["C", 0.6667, 0.5, 0.488], ["C", 0.8333, 0.8333, 0.488], ["C", 0.6667, 1.0, 0.488], ["C", 0.8333, 0.3333, 0.488], ["C", 0.0, 0.6667, 0.488], ["C", 0.0, 0.1667, 0.488], ["Si", 0.1667, 0.5, 0.4499], ["Si", 0.3333, 0.8333, 0.4499], ["Si", 0.1667, 1.0, 0.4499], ["Si", 0.3333, 0.3333, 0.4499], ["Si", 0.5, 0.6667, 0.4499], ["Si", 0.5, 0.1667, 0.4499], ["Si", 0.6667, 0.5, 0.4499], ["Si", 0.8333, 0.8333, 0.4499], ["Si", 0.6667, 1.0, 0.4499], ["Si", 0.8333, 0.3333, 0.4499], ["Si", 0.0, 0.6667, 0.4499], ["Si", 0.0, 0.1667, 0.4499], ["C", 0.1667, 0.6667, 0.4372], ["C", 0.3333, 0.0, 0.4372], ["C", 0.1667, 0.1667, 0.4372], ["C", 0.3333, 0.5, 0.4372], ["C", 0.5, 0.8333, 0.4372], ["C", 0.5, 0.3333, 0.4372], ["C", 0.6667, 0.6667, 0.4372], ["C", 0.8333, 0.0, 0.4372], ["C", 0.6667, 0.1667, 0.4372], ["C", 0.8333, 0.5, 0.4372], ["C", 0.0, 0.8333, 0.4372], ["C", 0.0, 0.3333, 0.4372], ["Si", 0.1667, 0.6667, 0.3993], ["Si", 0.3333, 0.0, 0.3993], ["Si", 0.1667, 0.1667, 0.3993], ["Si", 0.3333, 0.5, 0.3993], ["Si", 0.5, 0.8333, 0.3993], ["Si", 0.5, 0.3333, 0.3993], ["Si", 0.6667, 0.6667, 0.3993], ["Si", 0.8333, 0.0, 0.3993], ["Si", 0.6667, 0.1667, 0.3993], ["Si", 0.8333, 0.5, 0.3993], ["Si", 0.0, 0.8333, 0.3993], ["Si", 0.0, 0.3333, 0.3993], ["C", 1.0, 0.5, 0.3867], ["C", 0.1667, 0.8333, 0.3867], ["C", 0.0, 0.0, 0.3867], ["C", 0.1667, 0.3333, 0.3867], ["C", 0.3333, 0.6667, 0.3867], ["C", 0.3333, 0.1667, 0.3867], ["C", 0.5, 0.5, 0.3867], ["C", 0.6667, 0.8333, 0.3867], ["C", 0.5, 1.0, 0.3867], ["C", 0.6667, 0.3333, 0.3867], ["C", 0.8333, 0.6667, 0.3867], ["C", 0.8333, 0.1667, 0.3867], ["Si", 1.0, 0.5, 0.3486], ["Si", 0.1667, 0.8333, 0.3486], ["Si", 0.0, 0.0, 0.3486], ["Si", 0.1667, 0.3333, 0.3486], ["Si", 0.3333, 0.6667, 0.3486], ["Si", 0.3333, 0.1667, 0.3486], ["Si", 0.5, 0.5, 0.3486], ["Si", 0.6667, 0.8333, 0.3486], ["Si", 0.5, 1.0, 0.3486], ["Si", 0.6667, 0.3333, 0.3486], ["Si", 0.8333, 0.6667, 0.3486], ["Si", 0.8333, 0.1667, 0.3486], ["C", 0.1667, 0.6667, 0.3359], ["C", 0.3333, 0.0, 0.3359], ["C", 0.1667, 0.1667, 0.3359], ["C", 0.3333, 0.5, 0.3359], ["C", 0.5, 0.8333, 0.3359], ["C", 0.5, 0.3333, 0.3359], ["C", 0.6667, 0.6667, 0.3359], ["C", 0.8333, 0.0, 0.3359], ["C", 0.6667, 0.1667, 0.3359], ["C", 0.8333, 0.5, 0.3359], ["C", 0.0, 0.8333, 0.3359], ["C", 0.0, 0.3333, 0.3359], ["H", 0.1667, 0.6667, 0.3144], ["H", 0.3333, 0.0, 0.3144], ["H", 0.1667, 0.1667, 0.3144], ["H", 0.3333, 0.5, 0.3144], ["H", 0.5, 0.8333, 0.3144], ["H", 0.5, 0.3333, 0.3144], ["H", 0.6667, 0.6667, 0.3144], ["H", 0.8333, 0.0, 0.3144], ["H", 0.6667, 0.1667, 0.3144], ["H", 0.8333, 0.5, 0.3144], ["H", 0.0, 0.8333, 0.3144], ["H", 0.0, 0.3333, 0.3144], ["Si", 0.9939, 0.5035, 0.9988], ["Si", 0.1745, 0.8376, 0.9984], ["Si", 0.0016, 0.0031, 0.0003], ["Si", 0.1675, 0.3329, 0.0003], ["Si", 0.3286, 0.6586, 0.999], ["Si", 0.3305, 0.1659, 0.0002], ["Si", 0.4997, 0.4979, 0.0014], ["Si", 0.6637, 0.8291, 0.0001], ["Si", 0.5024, 0.0016, 0.9999], ["Si", 0.6688, 0.3362, 0.0001], ["Si", 0.8316, 0.6715, 0.0018], ["Si", 0.8323, 0.1654, 0.0001], ["C", 0.1653, 0.6661, 0.0111], ["C", 0.3362, 0.0023, 0.0126], ["C", 0.1664, 0.1675, 0.0135], ["C", 0.333, 0.4982, 0.0132], ["C", 0.4966, 0.8305, 0.0114], ["C", 0.4996, 0.3309, 0.0123], ["C", 0.6639, 0.6662, 0.0142], ["C", 0.8315, 0.9975, 0.0123], ["C", 0.6674, 0.1683, 0.0126], ["C", 0.8316, 0.503, 0.0132], ["C", 0.0048, 0.8362, 0.0117], ["C", 0.9996, 0.3363, 0.0112], ["Si", 0.1662, 0.6665, 0.0499], ["Si", 0.3339, 0.0004, 0.0504], ["Si", 0.1667, 0.1668, 0.0509], ["Si", 0.3332, 0.4997, 0.0508], ["Si", 0.499, 0.8324, 0.0501], ["Si", 0.4998, 0.3324, 0.0505], ["Si", 0.6659, 0.6666, 0.0513], ["Si", 0.8328, 0.9991, 0.0504], ["Si", 0.6665, 0.167, 0.0505], ["Si", 0.833, 0.5003, 0.0508], ["Si", 0.0016, 0.834, 0.0502], ["Si", 0.0, 0.3343, 0.05], ["C", 0.1667, 0.5, 0.0632], ["C", 0.3333, 0.8333, 0.0632], ["C", 0.1667, 1.0, 0.0632], ["C", 0.3333, 0.3333, 0.0632], ["C", 0.5, 0.6667, 0.0632], ["C", 0.5, 0.1667, 0.0632], ["C", 0.6667, 0.5, 0.0632], ["C", 0.8333, 0.8333, 0.0632], ["C", 0.6667, 1.0, 0.0632], ["C", 0.8333, 0.3333, 0.0632], ["C", 0.0, 0.6667, 0.0632], ["C", 0.0, 0.1667, 0.0632], ["Si", 0.1667, 0.5, 0.1013], ["Si", 0.3333, 0.8333, 0.1013], ["Si", 0.1667, 1.0, 0.1013], ["Si", 0.3333, 0.3333, 0.1013], ["Si", 0.5, 0.6667, 0.1013], ["Si", 0.5, 0.1667, 0.1013], ["Si", 0.6667, 0.5, 0.1013], ["Si", 0.8333, 0.8333, 0.1013], ["Si", 0.6667, 1.0, 0.1013], ["Si", 0.8333, 0.3333, 0.1013], ["Si", 0.0, 0.6667, 0.1013], ["Si", 0.0, 0.1667, 0.1013], ["C", 0.1667, 0.6667, 0.114], ["C", 0.3333, 0.0, 0.114], ["C", 0.1667, 0.1667, 0.114], ["C", 0.3333, 0.5, 0.114], ["C", 0.5, 0.8333, 0.114], ["C", 0.5, 0.3333, 0.114], ["C", 0.6667, 0.6667, 0.114], ["C", 0.8333, 0.0, 0.114], ["C", 0.6667, 0.1667, 0.114], ["C", 0.8333, 0.5, 0.114], ["C", 0.0, 0.8333, 0.114], ["C", 0.0, 0.3333, 0.114], ["Si", 0.1667, 0.6667, 0.1519], ["Si", 0.3333, 0.0, 0.1519], ["Si", 0.1667, 0.1667, 0.1519], ["Si", 0.3333, 0.5, 0.1519], ["Si", 0.5, 0.8333, 0.1519], ["Si", 0.5, 0.3333, 0.1519], ["Si", 0.6667, 0.6667, 0.1519], ["Si", 0.8333, 0.0, 0.1519], ["Si", 0.6667, 0.1667, 0.1519], ["Si", 0.8333, 0.5, 0.1519], ["Si", 0.0, 0.8333, 0.1519], ["Si", 0.0, 0.3333, 0.1519], ["C", 1.0, 0.5, 0.1645], ["C", 0.1667, 0.8333, 0.1645], ["C", 0.0, 0.0, 0.1645], ["C", 0.1667, 0.3333, 0.1645], ["C", 0.3333, 0.6667, 0.1645], ["C", 0.3333, 0.1667, 0.1645], ["C", 0.5, 0.5, 0.1645], ["C", 0.6667, 0.8333, 0.1645], ["C", 0.5, 1.0, 0.1645], ["C", 0.6667, 0.3333, 0.1645], ["C", 0.8333, 0.6667, 0.1645], ["C", 0.8333, 0.1667, 0.1645], ["Si", 1.0, 0.5, 0.2026], ["Si", 0.1667, 0.8333, 0.2026], ["Si", 0.0, 0.0, 0.2026], ["Si", 0.1667, 0.3333, 0.2026], ["Si", 0.3333, 0.6667, 0.2026], ["Si", 0.3333, 0.1667, 0.2026], ["Si", 0.5, 0.5, 0.2026], ["Si", 0.6667, 0.8333, 0.2026], ["Si", 0.5, 1.0, 0.2026], ["Si", 0.6667, 0.3333, 0.2026], ["Si", 0.8333, 0.6667, 0.2026], ["Si", 0.8333, 0.1667, 0.2026], ["C", 0.1667, 0.6667, 0.2153], ["C", 0.3333, 0.0, 0.2153], ["C", 0.1667, 0.1667, 0.2153], ["C", 0.3333, 0.5, 0.2153], ["C", 0.5, 0.8333, 0.2153], ["C", 0.5, 0.3333, 0.2153], ["C", 0.6667, 0.6667, 0.2153], ["C", 0.8333, 0.0, 0.2153], ["C", 0.6667, 0.1667, 0.2153], ["C", 0.8333, 0.5, 0.2153], ["C", 0.0, 0.8333, 0.2153], ["C", 0.0, 0.3333, 0.2153], ["H", 0.1667, 0.6667, 0.2368], ["H", 0.3333, 0.0, 0.2368], ["H", 0.1667, 0.1667, 0.2368], ["H", 0.3333, 0.5, 0.2368], ["H", 0.5, 0.8333, 0.2368], ["H", 0.5, 0.3333, 0.2368], ["H", 0.6667, 0.6667, 0.2368], ["H", 0.8333, 0.0, 0.2368], ["H", 0.6667, 0.1667, 0.2368], ["H", 0.8333, 0.5, 0.2368], ["H", 0.0, 0.8333, 0.2368], ["H", 0.0, 0.3333, 0.2368], ["O", 0.0441, 0.2656, 0.6869], ["O", 0.2102, 0.8582, 0.9659], ["Si", 0.8236, 0.4525, 0.9465], ["O", 0.7357, 0.3913, 0.7406], ["Nb", 0.5277, 0.8242, 0.6451], ["Nb", 0.5141, 0.9009, 0.7165], ["O", 0.6527, 0.805, 0.9667], ["Nb", 0.9796, 0.7986, 0.7171], ["O", 0.0147, 0.9493, 0.9178], ["O", 0.3176, 0.8574, 0.713], ["O", 0.257, 0.2836, 0.7317], ["Nb", 0.3144, 0.4713, 0.6065], ["O", 0.3168, 0.1583, 0.9669], ["O", 0.9372, 0.7451, 0.8712], ["O", 0.211, 0.2879, 0.9208], ["O", 0.1666, 0.3475, 0.5823], ["O", 0.9263, 0.7895, 0.8199], ["O", 0.7189, 0.1513, 0.7755], ["O", 0.4578, 0.6411, 0.6308], ["O", 0.6791, 0.3382, 0.5837], ["Nb", 0.1781, 0.4614, 0.6733], ["O", 0.5032, 0.4975, 0.9685], ["O", 0.7297, 0.8528, 0.6388], ["O", 0.0243, 0.6358, 0.632], ["O", 0.0216, 0.0088, 0.714], ["O", 0.0083, 0.6352, 0.7221], ["O", 0.5725, 0.8758, 0.683], ["O", 0.931, 0.1693, 0.7467], ["O", 0.2133, 0.7316, 0.7614], ["Nb", 0.2802, 0.4828, 0.938], ["O", 0.7603, 0.6137, 0.6277], ["O", 0.1634, 0.6894, 0.8707], ["Nb", 0.6769, 0.1657, 0.605], ["O", 0.2727, 0.0557, 0.9206], ["O", 0.8136, 0.6821, 0.9695], ["O", 0.9755, 0.5001, 0.584], ["O", 0.5594, 0.1019, 0.7246], ["O", 0.7739, 0.3356, 0.6285], ["Nb", 0.8553, 0.5183, 0.6108], ["O", 0.8436, 0.663, 0.583], ["O", 0.8321, 0.3414, 0.9253], ["O", 0.1753, 0.8751, 0.5854], ["O", 0.0408, 0.8389, 0.7547], ["O", 0.7775, 0.5549, 0.9286], ["O", 0.179, 0.3276, 0.9674], ["O", 0.82, 0.1651, 0.5841], ["O", 0.2387, 0.2417, 0.6217], ["O", 0.5412, 0.4703, 0.7159], ["O", 0.8251, 0.1564, 0.9678], ["O", 0.331, 0.8129, 0.9146], ["Nb", 0.0668, 0.1955, 0.72], ["O", 0.9472, 0.5389, 0.8309], ["O", 0.0518, 0.696, 0.9171], ["Nb", 0.1916, 0.6578, 0.7262], ["O", 0.1237, 0.0005, 0.7903], ["O", 0.47, 0.482, 0.5847], ["Nb", 0.7203, 0.1397, 0.935], ["O", 0.0724, 0.8249, 0.681], ["Nb", 0.9162, 0.7585, 0.9078], ["Nb", 0.0469, 0.7095, 0.843], ["O", 0.0023, 0.0014, 0.5855], ["Nb", 0.1605, 0.1206, 0.9404], ["O", 0.779, 0.6632, 0.773], ["Nb", 0.3873, 0.4952, 0.7268], ["Nb", 0.1571, 0.8102, 0.6495], ["O", 0.3218, 0.6288, 0.5853], ["O", 0.3125, 0.6233, 0.9663], ["Nb", 0.9197, 0.8544, 0.7876], ["O", 0.3593, 0.5145, 0.6852], ["O", 0.154, 0.6148, 0.6828], ["Nb", 0.2257, 0.9002, 0.7807], ["O", 0.6146, 0.0185, 0.6306], ["O", 0.1719, 0.4675, 0.7258], ["O", 0.7907, 0.699, 0.7201], ["O", 0.5351, 0.0988, 0.9204], ["O", 0.3327, 0.1641, 0.582], ["O", 0.8267, 0.9685, 0.7848], ["O", 0.2016, 0.8221, 0.8146], ["Si", 0.7843, 0.054, 0.763], ["O", 0.4163, 0.6995, 0.7271], ["O", 0.686, 0.3498, 0.9669], ["Nb", 0.6502, 0.5119, 0.7501], ["O", 0.669, 0.9388, 0.7416], ["Nb", 0.1894, 0.0615, 0.6086], ["Si", 0.18, 0.6794, 0.9032], ["O", 0.4626, 0.5742, 0.9243], ["Nb", 0.3626, 0.9668, 0.9377], ["O", 0.5334, 0.3346, 0.7701], ["O", 0.4847, 0.546, 0.7592], ["O", 0.5168, 0.0388, 0.5832], ["O", 0.7745, 0.0494, 0.9141], ["O", 0.1789, 0.4521, 0.6366], ["O", 0.3391, 0.8041, 0.6479], ["Nb", 0.8209, 0.8027, 0.6131], ["O", 0.0161, 0.0226, 0.9676], ["O", 0.5131, 0.0071, 0.9667], ["O", 0.9688, 0.5143, 0.966], ["O", 0.0104, 0.8822, 0.6286], ["Nb", 0.601, 0.2094, 0.7565], ["O", 0.6993, 0.8253, 0.5851], ["O", 0.274, 0.0025, 0.6369], ["Nb", 0.6525, 0.655, 0.946], ["O", 0.7323, 0.749, 0.9134], ["O", 0.1763, 0.5326, 0.9135], ["O", 0.4103, 0.0433, 0.7724]]}, "definitions": "The barrier for holes is the channel's valence edge less the insulator's, and that for electrons is the insulator's conduction edge less the channel's. By our own rule, the glass's valence edge passes over one filled level for every 20 anions, which in oxides usually puts it 0.2 to 0.7 eV under the highest, and with nitrogen can put it further. Its conduction edge passes over up to as many empty levels that are spread over fewer than ten atoms.", "run_times": ["r²SCAN and HSE06 on the channel's crystal (8 atoms): 8 s on 16 vCPUs (Intel Xeon).", "melt, quench and vibrations of the glass with PET-MAD, 6 runs (100 atoms): 766 to 1,734 s each on 4 vCPUs (AMD EPYC, Intel Xeon).", "r²SCAN relaxation of the glass in the DFT code, 6 runs (100 atoms): 225 to 1,044 s each on 16 vCPUs (AMD EPYC, Intel Xeon).", "levels of the glass in the DFT code, once with HSE06 and twice with dielectric-dependent PBE0, 6 runs (100 atoms): 267 to 774 s each on 16 vCPUs (AMD EPYC, Intel Xeon).", "melt and quench of the insulator on the channel with PET-MAD, 10 runs (273 atoms): 707 to 6,303 s each on 16 vCPUs (AMD EPYC, Intel Xeon).", "r²SCAN relaxation of the stack in the DFT code, 10 runs (369 atoms): 244 to 943 s each on 16 vCPUs (AMD EPYC, Intel Xeon)."]}